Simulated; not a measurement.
{"material": "amorphous In₆₈Ge₁₉Zn₁₃ oxide", "family": "amorphous oxide semiconductors", "design": {"base": "In", "second": "Zn", "second_percent": 13, "third": "Ge", "third_percent": 19, "fourth": null, "fourth_percent": 0}, "nominal_atomic_percent": {"Ge": 7.51, "In": 26.88, "O": 60.47, "Zn": 5.14}, "method": "One cell of this glass, which learned potentials quenched from the melt and DFT then relaxed. One cell's values scatter about the glass's. Springs kept the hot anions from pairing. So fast a quench leaves more disorder than a real glass has, and the composition may really crystallise or unmix. VASP then calculated the cells in r²SCAN+rVV10 at one k-point, without spin. A cell counts as relaxed if no force is over 0.15 eV/Å. A learned potential proposes how the ions follow a strain or a field, and directions in which it slides are pinned. That can leave one cell's modulus a fifth too high. The moduli are Voigt's averages, an upper bound. Neighbours are counted within 1.32 times the cation's usual distance to its three nearest anions, and their means are over the cations. The mean bond length averages each kind of bond's median. The formation energy is from the elements' crystals and molecules, whose runs had their own cutoff and k-meshes, with no correction. The electrons' responses are plain r²SCAN's. ε∞ is from our DFT code, by perturbation theory on a 3×3×3 mesh, with the cells as VASP had relaxed them. The ions' part of κ is VASP's, with Born charges from a finite field at one k-point. The spectrum is VASP's, of independent electrons on a 3×3×3 mesh, with the empty bands raised by HSE06's shift. Tauc's line is fitted where α is 30,000 to 200,000 per cm, and no gap is given where it ends well below the cells' lowest transitions. The index is at 633 nm, from our DFT code's ε∞, with that spectrum's dispersion.", "check_against_measurements": {"summary": "Against measurements on dense films and bulk glasses of oxides and oxynitrides, this method's mean error, and its root-mean-square error in a change, were: density 1% low and 5% (45 cases); Young's modulus 18% low and 21% (29 cases); index 1% high and 3% (34 cases); dielectric constant κ 3% low and 37% (76 cases); Tauc gap 13% low and 23% (31 cases, and 1 with no value). Over amorphous materials of all sorts, they were 1% high and 2% for 50 bond lengths, and 1% high and 13% for 53 coordination numbers. No formation energy or thermal conductivity was compared. Those cases had ε∞ from VASP's finite field at one k-point, so the index and κ with our DFT code's ε∞ haven't been compared with measurements.", "properties": {"density": {"bar": "met", "least_change_taken_as_resolved": "12%"}, "Young's modulus": {"bar": "missed, with an error in a change of 21% (23% among films), against a bar of 11% and 64% for predicting no change", "least_change_taken_as_resolved": "26%"}, "refractive index": {"bar": "missed, with an error in a change of 4.1% among films, against a bar of 3.5% and 19% for predicting no change", "least_change_taken_as_resolved": "7%"}, "dielectric constant κ": {"bar": "missed, with an error in a change of 37% (45% among films), against a bar of 15% and 90% for predicting no change", "least_change_taken_as_resolved": "57%"}, "mean bond length": {"bar": "missed, with an error in a change of 2.7% among films, against a bar of 2% and 22% for predicting no change", "least_change_taken_as_resolved": "4%"}, "mean coordination number": {"bar": "missed, with an error in a change of 13% (15% among films), against a bar of 10% and 69% for predicting no change", "least_change_taken_as_resolved": "17%"}}}, "atoms_in_the_cell": {"Ge": 8, "In": 26, "O": 60, "Zn": 5}, "density_g_per_cm3": 6.34, "youngs_modulus_gpa": 101.456, "mean_coordination": 5.256, "mean_bond_length_angstrom": 2.084, "formation_energy_ev_per_atom": -1.755, "static_dielectric_constant": 16.527, "refractive_index": 2.115, "bulk_modulus_gpa": 107.134, "shear_modulus_gpa": 37.796, "electronic_dielectric_constant": 4.239, "hse06_gap_between_levels_at_gamma_ev": 2.392, "failures": [], "structure_from_the_learned_potential": {"cubic_cell_side_angstrom": 10.853, "positions_angstrom": {"Ge": [[4.364, 4.354, 0.739], [9.708, 1.93, 5.867], [7.208, 9.099, 4.516], [3.905, 9.146, 1.471], [5.725, 10.666, 6.957], [3.464, 1.667, 6.967], [1.5, 1.715, 9.151], [0.588, 6.059, 4.391]], "In": [[7.93, 5.712, 4.484], [3.047, 0.796, 3.573], [6.665, 9.161, 9.974], [7.397, 3.586, 2.139], [6.441, 1.831, 5.066], [9.054, 8.699, 2.015], [4.853, 4.251, 7.268], [10.073, 3.463, 9.946], [4.049, 7.141, 9.537], [1.05, 10.537, 0.499], [0.845, 9.297, 4.859], [3.95, 7.903, 4.602], [6.362, 0.63, 1.946], [9.947, 0.909, 2.958], [6.334, 6.792, 1.851], [5.897, 2.108, 9.6], [2.375, 6.273, 6.836], [4.452, 4.268, 4.083], [9.537, 9.722, 7.567], [7.18, 7.635, 7.129], [8.798, 0.673, 10.572], [7.247, 5.472, 9.807], [9.797, 5.68, 7.104], [10.709, 7.34, 9.633], [1.71, 3.484, 1.886], [2.202, 9.765, 8.204]], "O": [[3.24, 8.028, 7.763], [7.826, 5.312, 0.924], [5.881, 3.762, 5.552], [10.229, 9.734, 3.587], [2.719, 2.899, 3.636], [5.128, 5.845, 0.157], [1.73, 7.37, 4.865], [8.339, 9.008, 5.87], [3.622, 4.85, 2.242], [1.063, 3.388, 8.859], [0.613, 9.439, 6.846], [4.186, 1.355, 5.343], [0.742, 9.244, 9.656], [2.836, 9.752, 4.442], [4.55, 8.867, 10.708], [4.2, 2.424, 8.442], [0.746, 6.106, 8.121], [10.804, 3.933, 0.93], [6.473, 0.389, 10.707], [6.294, 9.383, 7.917], [7.462, 10.085, 3.044], [5.907, 2.294, 3.111], [8.521, 1.603, 4.595], [6.175, 10.559, 5.247], [6.473, 3.974, 8.574], [10.845, 1.355, 10.057], [9.283, 5.245, 9.236], [8.574, 9.883, 9.409], [8.343, 1.703, 1.676], [3.018, 3.353, 6.46], [7.718, 5.762, 6.515], [9.248, 7.644, 8.061], [4.048, 10.792, 7.464], [1.247, 1.141, 2.169], [2.496, 0.515, 9.973], [3.947, 5.918, 5.421], [7.365, 8.234, 0.799], [5.687, 3.189, 0.587], [9.349, 3.509, 6.618], [9.891, 10.432, 1.142], [5.939, 8.014, 5.25], [8.226, 2.464, 9.696], [4.327, 10.768, 2.064], [3.61, 5.41, 8.396], [9.458, 0.943, 7.264], [6.503, 1.375, 7.344], [6.28, 7.125, 9.011], [9.923, 6.602, 5.027], [0.279, 1.738, 4.843], [4.596, 7.926, 2.556], [2.906, 3.619, 0.066], [2.104, 6.593, 10.499], [6.227, 5.206, 3.213], [1.0, 4.901, 5.624], [7.797, 7.6, 3.434], [2.157, 8.965, 1.54], [8.995, 4.448, 3.246], [0.923, 5.688, 2.726], [1.786, 1.104, 7.479], [10.299, 7.245, 0.942]], "Zn": [[1.568, 3.123, 5.246], [7.963, 2.845, 7.782], [2.053, 4.889, 9.542], [1.438, 7.088, 1.368], [9.77, 5.418, 1.688]]}}, "structure_relaxed_by_dft": {"cubic_cell_side_angstrom": 10.832, "positions_angstrom": {"Ge": [[4.348, 4.348, 0.742], [9.7, 1.913, 5.864], [7.207, 9.077, 4.498], [3.892, 9.13, 1.477], [5.707, 10.651, 6.933], [3.465, 1.689, 6.952], [1.497, 1.719, 9.122], [0.572, 6.046, 4.386]], "In": [[7.888, 5.679, 4.491], [3.037, 0.799, 3.571], [6.646, 9.146, 9.949], [7.383, 3.577, 2.136], [6.439, 1.83, 5.047], [9.036, 8.675, 1.998], [4.871, 4.287, 7.238], [10.044, 3.456, 9.932], [4.039, 7.132, 9.515], [1.045, 10.516, 0.491], [0.846, 9.281, 4.848], [3.948, 7.894, 4.619], [6.345, 0.635, 1.933], [9.923, 0.891, 2.946], [6.318, 6.776, 1.852], [5.879, 2.113, 9.581], [2.374, 6.244, 6.825], [4.435, 4.248, 4.083], [9.528, 9.692, 7.558], [7.168, 7.621, 7.117], [8.772, 0.673, 10.545], [7.243, 5.477, 9.79], [9.783, 5.658, 7.096], [10.693, 7.322, 9.624], [1.695, 3.461, 1.884], [2.209, 9.748, 8.183]], "O": [[3.246, 8.014, 7.722], [7.82, 5.293, 0.924], [5.905, 3.768, 5.53], [10.208, 9.702, 3.574], [2.712, 2.895, 3.629], [5.116, 5.84, 0.158], [1.727, 7.352, 4.847], [8.335, 8.999, 5.86], [3.604, 4.851, 2.245], [1.048, 3.393, 8.833], [0.622, 9.423, 6.834], [4.19, 1.354, 5.33], [0.75, 9.22, 9.634], [2.842, 9.741, 4.446], [4.532, 8.857, 10.686], [4.185, 2.444, 8.433], [0.752, 6.105, 8.109], [10.775, 3.922, 0.937], [6.451, 0.385, 10.678], [6.28, 9.371, 7.897], [7.451, 10.061, 3.014], [5.877, 2.293, 3.102], [8.512, 1.58, 4.588], [6.17, 10.534, 5.222], [6.457, 3.982, 8.566], [10.823, 1.355, 10.037], [9.278, 5.239, 9.224], [8.556, 9.857, 9.388], [8.329, 1.703, 1.67], [3.045, 3.382, 6.42], [7.692, 5.733, 6.524], [9.221, 7.617, 8.056], [4.033, 10.784, 7.456], [1.243, 1.138, 2.161], [2.498, 0.512, 9.942], [3.955, 5.902, 5.421], [7.354, 8.199, 0.78], [5.676, 3.179, 0.592], [9.334, 3.505, 6.593], [9.868, 10.407, 1.129], [5.938, 7.984, 5.244], [8.197, 2.463, 9.672], [4.315, 10.757, 2.061], [3.607, 5.398, 8.393], [9.454, 0.935, 7.271], [6.487, 1.388, 7.321], [6.253, 7.114, 8.989], [9.886, 6.588, 5.031], [0.29, 1.71, 4.831], [4.592, 7.917, 2.566], [2.892, 3.594, 0.072], [2.107, 6.582, 10.49], [6.203, 5.183, 3.2], [0.983, 4.886, 5.628], [7.79, 7.571, 3.428], [2.141, 8.949, 1.551], [8.979, 4.426, 3.261], [0.917, 5.659, 2.723], [1.775, 1.132, 7.437], [10.286, 7.231, 0.946]], "Zn": [[1.56, 3.109, 5.245], [7.931, 2.86, 7.752], [2.042, 4.88, 9.528], [1.448, 7.064, 1.388], [9.747, 5.411, 1.697]]}}, "run_times": ["r²SCAN response to a field in our DFT code, 4 runs (96 to 99 atoms): 27 to 32 s each on one H100."]}